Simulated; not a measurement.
{"formula": "SrPaF6", "space_group": "Fm-3m", "property": "effective masses", "method": {"name": "r²SCAN without spin–orbit coupling or phonons, as the bare bands' conductivity masses, averaged over each edge's carriers at 300 K", "program": "The DFT code and BoltzTraP2 26.3.1"}, "notes": ["The distance to the next band is the least at one k-point, among the states within 0.1 eV of the edge.", "A density-of-states mass is that of one band with both spins which would hold as many carriers.", "The moments are held in their order, which a real crystal may have lost at 300 K. Another order, even of nearly the same energy, can halve or double a heavy mass.", "Values are capped at 50 mₑ. A heavier mass is only rough, and the interpolation's noise can make it far too light.", "In reality an actinide's 5f bands are much changed by spin–orbit coupling and by correlation, which are left out, so the figures for any edge that is made of them are only a rough guide.", "The remaining notes are on the crystal's structure and ground state.", "Few compounds of Pa have been made, so a missing competing phase is likelier than usual.", "A partly filled 5f shell has several states in r²SCAN, and a calculation can end in one that is up to 0.1 eV per atom above the lowest, with another gap and another ranking of the magnetic orders.", "r²SCAN puts the filled 5f levels of protactinium too high and the empty ones too low, so the real gap may be much wider than r²SCAN's, as it was by 1.5 to 2 eV in our tests of three dioxides.", "With spin–orbit coupling a gap in r²SCAN is usually too narrow, so it needn't be nearer the real one than the gap without.", "r²SCAN can choose the wrong magnetic order, or give one to a crystal that really has none."], "caution": "Some of these results are doubtful; see the notes after them.", "structure": {"cell": {"a": 9.239}, "sites": [["Sr", "4a", 0, 0, 0], ["Pa", "4b", 0.5, 0.5, 0.5], ["F", "24e", 0.2616, 0, 0]], "relaxed_in": "r²SCAN", "starting_structure": "a calculated one from the Alexandria database"}, "values": {"electron_mass_mₑ": "over 50", "electron_density_of_states_mass_mₑ": "over 50", "conduction_bottom_at": "L", "distance_to_the_next_conduction_band_of_its_spin_eV": 0.0, "distance_to_the_conduction_bottom_of_the_other_spin_eV": 0.03, "hole_mass_mₑ": "over 50", "hole_density_of_states_mass_mₑ": 31, "effective_density_of_valence_states_at_300_K_per_cm3": 4.3e+21, "valence_top_at": "X", "distance_to_the_next_valence_band_of_its_spin_eV": "over 3", "distance_to_the_valence_top_of_the_other_spin_eV": "over 3"}, "ground_state": {"method": "r²SCAN", "program": "dft", "energy_above_hull_meV_per_atom": 73, "magnetic_order": "ferromagnetic", "kind_of_order_is_decided_in_this_method": false}, "notes_on_the_results": {"notes": ["Electrons, whose edge lies at L: 80 mₑ in all directions. Their density-of-states mass, that of one band with both spins which would hold as many carriers as all their valleys do, is 58 mₑ. Two bands of one spin meet at the edge, to within 5 meV. The other spin's edge lies about 0.03 eV higher.", "The valence band comes within 0.02 eV of its top at L too.", "Holes, whose edge lies at X: 910 mₑ in all directions. Their band comes within 0.02 eV of that edge at L, where the gap counts as direct. Their density-of-states mass, that of one band with both spins which would hold as many carriers as all their valleys do, is 30.6 mₑ. At the edge's own wavevector, the next band of its spin lies 5.74 eV lower. Among the states within 0.1 eV of the edge, that vertical distance is no smaller. The other spin's edge lies about 5.66 eV lower.", "HSE06 puts the conduction bottom at Γ, so the electrons' masses may differ from these.", "The gap of these bands, 1.90 eV, is well under HSE06's, 3.30, so their edges may be other states than the real ones, or have other shapes.", "A check of the slopes at some points suggests that the interpolation makes the electrons about 8% too heavy.", "The remaining notes are on the crystal's structure and ground state.", "The ground state's moments on protactinium are the spins alone, without the orbital moments that spin–orbit coupling brings. The real moments on protactinium, and their order, may be quite different, or they may vanish.", "The magnetic order is undecided, since the lowest states are too close to rank with confidence."], "on_the_method": {"known_error": "We have no test on magnets or on bands as narrow as its electrons' and holes', whose masses depend strongly on the functional, and whose real carriers often hop as small polarons."}}, "run_times": {"this_property": ["r²SCAN single point with band energies, 3 runs (8 atoms, 6×6×6 k-mesh, spin-polarised): from 15 s (bands at 1 k-point) to 27 s (bands at 20 k-points) on 4 vCPUs (Intel Xeon), summing to 63 s.", "r²SCAN single point with band energies, 3 runs (8 atoms, 6×6×6 k-mesh, spin-polarised): from 14 s to 15 s (both of those: bands at 320 k-points) on 16 vCPUs (Intel Xeon), summing to 44 s.", "BoltzTraP2, band interpolation and Boltzmann transport (8 atoms, 12 bands, 95 irreducible k-points): 8 s on 4 vCPUs (AMD EPYC).", "Together these used 16 vCPU-minutes."]}}